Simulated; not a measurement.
{"formula": "SrSnTeO6", "space_group": "P312", "property": "Raman spectrum", "method": {"name": "harmonic modes at Γ, from force constants, Born charges and Raman tensors by perturbation theory in r²SCAN, with Placzek's formula for a powder's areas at 532 nm and 300 K, off resonance", "program": "The DFT code, with our own scripts for the modes, their symmetries and their areas", "known_error": "In our tests on 40 insulators, half of 110 measured Raman lines were met within 1.4%, and nine in ten within 7%; the line of largest area was the one that is measured strongest in 8 of 10 crystals (whose spectra we took from memory), and no efficiency was set against a measured one."}, "notes": ["Strongest means of largest area. Widths aren't calculated, and a narrow line may stand taller.", "Only a few kinds of bond are examined in naming a mode's motion, so it may also stretch others.", "Stability away from Γ wasn't calculated.", "The values leave out spin–orbit coupling.", "The remaining notes are on the crystal's structure and ground state.", "The gap in r²SCAN is typically 20 to 30% too narrow, by our tests."], "structure": {"cell": {"a": 5.319, "c": 5.368}, "sites": [["Sr", "1a", 0, 0, 0], ["Sn", "1d", "1/3", "2/3", 0.5], ["Te", "1f", "2/3", "1/3", 0.5], ["O", "6l", 0.3847, 0.0186, 0.705]], "relaxed_in": "r²SCAN", "starting_structure": "a calculated one, made by putting other elements into a structure from the Materials Project or the Crystallography Open Database and relaxing it with the learned potential PET-OMat"}, "values": {"lines_allowed_by_symmetry": 11, "strongest_line_cm-1": 686, "strongest_line_percent_of_area": 61, "strongest_line_efficiency_1e-9_per_cm_per_sr": 190, "total_efficiency_1e-9_per_cm_per_sr": 300, "lines": [{"frequency_cm-1": 127, "symmetry": "E", "area_percent_of_strongest": "<1", "kinetic_energy_and_motion": "Sr 79%"}, {"frequency_cm-1": 210, "symmetry": "E", "area_percent_of_strongest": 9, "kinetic_energy_and_motion": "O 92%"}, {"frequency_cm-1": 288, "symmetry": "E", "area_percent_of_strongest": 2, "kinetic_energy_and_motion": "O 51%, Sn 42%"}, {"frequency_cm-1": 308, "symmetry": "A1", "area_percent_of_strongest": 3, "kinetic_energy_and_motion": "O 100%"}, {"frequency_cm-1": 326, "symmetry": "E", "area_percent_of_strongest": 1, "kinetic_energy_and_motion": "O 49%, Te 40%"}, {"frequency_cm-1": 469, "symmetry": "E", "area_percent_of_strongest": 1, "kinetic_energy_and_motion": "O 96%; stretches Sn–O"}, {"frequency_cm-1": 527, "symmetry": "E", "area_percent_of_strongest": 1, "kinetic_energy_and_motion": "O 88%; stretches Sn–O and Te–O"}, {"frequency_cm-1": 568, "symmetry": "E", "area_percent_of_strongest": 3, "kinetic_energy_and_motion": "O 100%; stretches Te–O"}, {"frequency_cm-1": 627, "symmetry": "A1", "area_percent_of_strongest": 38, "kinetic_energy_and_motion": "O 100%; stretches Sn–O"}, {"frequency_cm-1": 662, "symmetry": "E", "area_percent_of_strongest": 4, "kinetic_energy_and_motion": "O 96%; stretches Te–O"}, {"frequency_cm-1": 686, "symmetry": "A1", "area_percent_of_strongest": 100, "kinetic_energy_and_motion": "O 100%; stretches Te–O"}], "optical_modes_by_where_symmetry_allows_them": {"Raman": "3A1", "infrared": "5A2", "Raman and infrared": "8E"}, "mean_electronic_permittivity": 3.23}, "ground_state": {"method": "r²SCAN", "program": "dft", "energy_above_hull_meV_per_atom": 0, "magnetic_order": "none"}, "notes_on_the_results": {"notes": ["In the vibration at 686 cm⁻¹, with the largest move of an atom taken as 0.1 Å, the first-order changes of length include +0.10 Å for Te–O (1.94 Å long) and −0.07 Å for Sr–O (2.55 Å long).", "Polar modes are given at their transverse frequencies, with only the Raman area that is scattered within about 15 cm⁻¹ of those. Their longitudinal and oblique waves scatter at other frequencies, up to 708 cm⁻¹, and are left out of the lines, the total and the shares."]}, "run_times": {"this_property": ["r²SCAN DFPT Γ-point phonons, permittivity and Born charges with their ground state (9 atoms, 81 k-points, further k-points of its own for the field's response): 53 s on 4 vCPUs (Intel Xeon 6975P-C).", "r²SCAN DFPT Raman tensors and χ⁽²⁾ with their ground state (9 atoms, 3×3×3 k-mesh, 100-point k-mesh for the density and further k-points of its own for the field's response): 28 s on 16 vCPUs (AMD EPYC).", "Together these used 11 vCPU-minutes."]}}